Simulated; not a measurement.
{"formula": "Hf3AlCN", "space_group": "P-3m1", "property": "plasma frequency and Fermi velocity", "method": {"name": "r²SCAN", "program": "The DFT code and BoltzTraP2 26.3.1", "known_error": "In our tests on 28 metals, its plasma frequencies missed the measured ones by 13% in the median and were mostly too high, most of all in the magnets Fe and FeSn, at 1.7 and 2.6 times the measured."}, "notes": ["BoltzTraP2 interpolated the bands from 2555 irreducible k-points. The sums over the Fermi surface are at 300 K, without spin–orbit coupling. The plasma frequency is Drude's, unscreened. All electrons are taken to have one mean free path λ, which isn't calculated. Correlations that make electrons heavier are left out."], "values": {"plasma_frequency_eV": 3.06, "rms_fermi_velocity_1e5_m_per_s": 4.0, "resistivity_times_mean_free_path_1e-16_ohm_m2": 22.5, "lowest_plasma_frequency_eV": 1.81, "highest_plasma_frequency_eV": 3.52, "resistivity_times_mean_free_path_along_best_axis_1e-16_ohm_m2": 17.4, "resistivity_times_mean_free_path_along_worst_axis_1e-16_ohm_m2": 52.9}, "structure": {"cell": {"a": 3.238, "c": 19.482}, "sites": [["Hf", "1a", 0, 0, 0], ["Hf", "1b", 0, 0, 0.5], ["Hf", "2d", "1/3", "2/3", 0.1319], ["Hf", "2d", "1/3", "2/3", 0.3675], ["Al", "2c", 0, 0, 0.2474], ["C", "2d", "1/3", "2/3", 0.5713], ["N", "2d", "1/3", "2/3", 0.9347]], "relaxed_in": "r²SCAN", "starting_structure": "a calculated one from the Open Quantum Materials Database"}, "ground_state": {"method": "r²SCAN", "program": "dft", "energy_above_hull_meV_per_atom": 65, "magnetic_order": "none"}, "notes_on_the_results": {"notes": ["The plasma frequency is 3.52 eV in the ab plane and 1.81 along c, with a root mean square of 3.06. On their own k-mesh, these sums have 0.33 states per eV and atom at the Fermi level.", "The resistivity times λ is 17.4 × 10⁻¹⁶ Ω m² in the ab plane and 52.9 along c, with a harmonic mean of 22.5."]}, "run_times": {"this_property": ["r²SCAN single point with band energies (12 atoms, 288 k-points, bands at 54 k-points): 22 s on 4 vCPUs (AMD EPYC).", "r²SCAN single point with band energies, 9 runs (12 atoms, 288 k-points): from 10 s (bands at 165 k-points) to 38 s (bands at 1,278 k-points) on 16 vCPUs (AMD EPYC), summing to 3.5 min.", "BoltzTraP2, band interpolation and Boltzmann transport, 5 runs (12 atoms, 6 bands): from 4 s (54 irreducible k-points) to 38 s (2,555 irreducible k-points) on 4 vCPUs (Intel Xeon), summing to 60 s.", "Together these used 62 vCPU-minutes."]}}